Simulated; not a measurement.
{"formula": "ScHf2ZrN4", "space_group": "P2/m", "property": "relaxed structure and formation energy", "method": {"name": "r²SCAN", "program": "dft", "known_error": "On compounds other than oxides and halides in our tests, it missed measured formation enthalpies by 0.06 eV per atom and volumes by 1.6% on average. Its competing phases and elements may have used any of our builds. Put on one zero, their energies agreed within 0.13 meV per atom in nine of ten, but about one magnetic run in fifty ended in another state."}, "notes": ["A learned potential took the relaxation's first steps, and DFT finished it. No distortion of lower symmetry was looked for, except any that an order of spins or orbitals brings, so the crystal may be unstable against one.", "The values with spin–orbit coupling rest on a further run, with no atom moved. All the others leave it out.", "The hull is built from a list of measured and predicted phases of these elements, in the same method. Most of those were relaxed by a learned potential and then loosely by DFT, which in a few left the potential's cell as it was.", "In our tests the cohesive energies of 22 transition metals missed by 0.4 eV per atom on average, and a compound carries its elements' errors in proportion.", "The states at the Fermi level are averaged over about 0.1 eV.", "A label such as Hf1 counts that element's sites, in the structure's order.", "The formation energy is relative to hcp Sc (ferromagnetic in r²SCAN, unlike the real metal; the moments lower that metal by about 40 meV per Sc atom), hcp Hf, ω-Zr (lower in r²SCAN than its usual form) and N₂ molecules.", "Our list of phases has no other structure of this formula, so none was compared."], "structure": {"cell": {"a": 5.551, "b": 3.201, "c": 5.558, "beta": 109.39}, "sites": [["Sc", "1a", 0, 0, 0], ["Hf", "1e", 0.5, 0.5, 0], ["Hf", "1g", 0.5, 0, 0.5], ["Zr", "1f", 0, 0.5, 0.5], ["N", "2m", 0.2569, 0, 0.7557], ["N", "2n", 0.2556, 0.5, 0.2496]], "relaxed_in": "r²SCAN", "before_relaxation": {"source": "a calculated one from the Alexandria database", "space_group": "P2/m", "cell": {"a": 5.573, "b": 3.212, "c": 5.583, "beta": 109.27}, "sites": [["Sc", "1a", 0, 0, 0], ["Hf", "1e", 0.5, 0.5, 0], ["Hf", "1g", 0.5, 0, 0.5], ["Zr", "1f", 0, 0.5, 0.5], ["N", "2m", 0.2587, 0, 0.7569], ["N", "2n", 0.2575, 0.5, 0.2494]]}}, "values": {"formation_energy_eV_per_atom": -2.017, "energy_above_hull_meV_per_atom": 23, "cohesive_energy_eV_per_atom": 7.22, "band_gap_eV": 0.0, "states_at_fermi_level_per_eV_per_atom": 0.27, "unenhanced_sommerfeld_coefficient_mJ_per_K2_per_mol_of_atoms": 0.63, "density_g_per_cm3": 9.79, "volume_Å3_per_atom": 11.64, "magnetic_order": "none", "formation_energy_with_spin_orbit_eV_per_atom": -2.015, "band_gap_with_spin_orbit_eV": 0.0, "states_at_fermi_level_with_spin_orbit_per_eV_per_atom": 0.27, "dimensions_of_bonding": 3, "is_polar": false, "nearest_neighbours_Å": {"Hf–N": 2.24, "Sc–N": 2.27, "Zr–N": 2.29}, "neighbours": {"Sc": "6 N (2 at 2.27 and 4 at 2.28 Å), 2 Sc at 3.20 Å, 6 Hf (4 at 3.20 and 2 at 3.21 Å) and 4 Zr at 3.21 Å [ScN₆ octahedron]", "Hf1": "6 N at 2.24 Å, 6 Hf (2 at 3.20 and 4 at 3.21 Å), 4 Sc at 3.20 Å and 2 Zr at 3.21 Å [HfN₆ octahedron]", "Hf2": "6 N at 2.26 Å, 6 Hf (2 at 3.20 and 4 at 3.21 Å), 4 Zr at 3.20 Å and 2 Sc at 3.21 Å [HfN₆ octahedron]", "Zr": "6 N (2 at 2.29 and 4 at 2.30 Å), 2 Zr at 3.20 Å, 6 Hf (4 at 3.20 and 2 at 3.21 Å) and 4 Sc at 3.21 Å [ZrN₆ octahedron]", "N1": "3 Hf (2 at 2.24 and 1 at 2.26 Å), 1 Sc at 2.27 Å and 2 Zr at 2.30 Å", "N2": "3 Hf (1 at 2.24 and 2 at 2.26 Å), 2 Sc at 2.28 Å and 1 Zr at 2.29 Å"}, "lowest_mixture_of_other_formulas": [{"formula": "ScHfN2", "space_group": "R-3m", "share_of_atoms": 0.5, "formation_energy_eV_per_atom": -2.111, "structure_is_from": "Alexandria"}, {"formula": "HfZrN2", "space_group": "P6_3/mmc", "share_of_atoms": 0.5, "formation_energy_eV_per_atom": -1.97, "structure_is_from": "Alexandria"}], "energy_above_that_mixture_meV_per_atom": 23}, "notes_on_the_results": {"notes": ["Through its 6 N, Sc shares edges with 2 Sc, 6 Hf and 4 Zr, and corners with 6 Hf. Through its 6 N, Hf1 shares edges with 4 Sc, 6 Hf and 2 Zr, and corners with 6 Zr. Through its 6 N, Hf2 shares edges with 2 Sc, 6 Hf and 4 Zr, and corners with 6 Sc. Through its 6 N, Zr shares edges with 4 Sc, 6 Hf and 2 Zr, and corners with 6 Hf.", "No lower state came from starting with parallel spins."]}, "run_times": {"relaxation_and_ground_state": ["The learned potential PET-MAD, first guess at the structure, which DFT may not use (8 atoms): 16 s on 4 vCPUs (AMD EPYC).", "r²SCAN single point, 4 runs (8 atoms): from 11 s (96 k-points, spin-polarised) to 18 s (336 k-points, spin-polarised, light settings) on 4 vCPUs (AMD EPYC), summing to 58 s.", "r²SCAN single point (8 atoms, 972 k-points): 11 s on 16 vCPUs (AMD EPYC).", "r²SCAN relaxation, 2 runs (8 atoms): 10 s (384 k-points, 5 steps) and 14 s (972 k-points, 4 steps) on 16 vCPUs (AMD EPYC).", "r²SCAN single point with band energies (8 atoms, 432 k-points, bands at 562 k-points): 10 s on 16 vCPUs (AMD EPYC).", "r²SCAN single point with density of states (8 atoms, 250 k-points, 2,000-point k-mesh for the density of states): 9 s on 16 vCPUs (AMD EPYC).", "r²SCAN+SOC single point with density of states (8 atoms, 250 k-points, 2,000-point k-mesh for the density of states): 39 s on 16 vCPUs (AMD EPYC).", "Together these used 30 vCPU-minutes."]}}